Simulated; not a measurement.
{"formula": "KLu2CuS4", "space_group": "Cmcm", "property": "relaxed structure and formation energy", "method": {"name": "r²SCAN", "program": "dft", "known_error": "On compounds other than oxides and halides in our tests, it missed measured formation enthalpies by 0.06 eV per atom and volumes by 1.6% on average. Its competing phases and elements may have used any of our builds. Put on one zero, their energies agreed within 0.13 meV per atom in nine of ten, but about one magnetic run in fifty ended in another state."}, "notes": ["A learned potential took the relaxation's first steps, and DFT finished it. No distortion of lower symmetry was looked for, except any that an order of spins or orbitals brings, so the crystal may be unstable against one.", "The hull is built from a list of measured and predicted phases of these elements, in the same method. Most of those were relaxed by a learned potential and then loosely by DFT, which in a few left the potential's cell as it was.", "In our tests the cohesive energies of 22 transition metals missed by 0.4 eV per atom on average, and a compound carries its elements' errors in proportion.", "A label such as S1 counts that element's sites, in the structure's order.", "The formation energy is relative to bcc K, hcp Lu (ferromagnetic in r²SCAN, unlike the real metal; the moments lower that metal by about 25 meV per Lu atom), fcc Cu and orthorhombic S₈.", "Our list of phases has no other structure of this formula, so none was compared.", "r²SCAN puts Cu's and Ag's filled d levels too high, so such a compound's gap is typically 0.6 to 1.1 eV too narrow, and can close."], "values": {"formation_energy_eV_per_atom": -1.869, "energy_above_hull_meV_per_atom": 0, "cohesive_energy_eV_per_atom": 5.02, "band_gap_eV": 1.27, "gap_is_direct": false, "least_direct_gap_eV": 1.38, "density_g_per_cm3": 5.57, "volume_Å3_per_atom": 21.65, "magnetic_order": "none", "dimensions_of_bonding": 3, "is_polar": false, "nearest_neighbours_Å": {"Cu–S": 2.31, "Lu–S": 2.65, "K–S": 3.06}, "neighbours": {"K": "8 S (2 at 3.06, 4 at 3.19 and 2 at 3.68 Å) and 3 Cu (2 at 3.56 and 1 at 3.62 Å) [1 more S at 4.24 Å]", "Lu": "6 S at 2.65 to 2.76 Å and 2 Cu at 3.21 Å [LuS₆ octahedron, angles 83 to 95°]", "Cu": "4 S at 2.31 Å and 4 Lu at 3.21 Å [CuS₄ tetrahedron, angles 108 to 114°]", "S1": "4 Lu at 2.76 Å and 2 K at 3.68 Å", "S2": "2 Cu at 2.31 Å (114° apart), 2 Lu at 2.67 Å and 2 K at 3.06 Å", "S3": "1 Cu at 2.31 Å, 3 Lu (2 at 2.65 and 1 at 2.70 Å) and 2 K at 3.19 Å"}, "shortest_distances_of_other_pairs_Å": {"K–K": 3.88, "Lu–Lu": 3.88, "Cu–Cu": 3.88}, "lowest_mixture_of_other_formulas": [{"formula": "K2Lu4Cu4S9", "space_group": "C2/m", "share_of_atoms": 0.594, "formation_energy_eV_per_atom": -1.613, "structure_is_by_analogy": true}, {"formula": "KLuS2", "space_group": "R-3m", "share_of_atoms": 0.25, "formation_energy_eV_per_atom": -2.138, "structure_is_from": "the Materials Project"}, {"formula": "Lu2S3", "space_group": "Fddd", "share_of_atoms": 0.156, "formation_energy_eV_per_atom": -2.325, "structure_is_by_analogy": true}], "energy_above_that_mixture_meV_per_atom": -13}, "structure": {"cell": {"a": 3.88, "b": 13.219, "c": 13.51}, "sites": [["K", "4c", 0, 0.1103, 0.25], ["Lu", "8f", 0, 0.3659, 0.0633], ["Cu", "4c", 0, 0.8364, 0.25], ["S", "4a", 0, 0, 0], ["S", "4c", 0, 0.4312, 0.25], ["S", "8f", 0, 0.2629, 0.609]], "relaxed_in": "r²SCAN", "before_relaxation": {"source": "a calculated one, made by putting other elements into a structure from the Materials Project or the Crystallography Open Database and relaxing it with the learned potential PET-OMat", "space_group": "Cmcm", "cell": {"a": 3.891, "b": 13.345, "c": 13.53}, "sites": [["K", "4c", 0, 0.1111, 0.25], ["Lu", "8f", 0, 0.3664, 0.0632], ["Cu", "4c", 0, 0.8374, 0.25], ["S", "4a", 0, 0, 0], ["S", "4c", 0, 0.4319, 0.25], ["S", "8f", 0, 0.2611, 0.6082]]}}, "notes_on_the_results": {"notes": ["Through its 6 S, Lu shares edges with 5 Lu and 2 Cu, and corners with 3 Lu (Lu–S–Lu 142 to 180°) and 1 Cu. Through its 4 S, Cu shares edges with 4 Lu, and corners with 2 Lu and 2 Cu (Cu–S–Cu 114°). That count leaves out K.", "The relaxed crystal is itself among the listed phases, one built by analogy with a form of KHo₂CuS₄.", "No moments survive from a start with parallel spins.", "The band gap is indirect, from Γ to the zone-boundary point k = (0, 1, 0). The least direct gap lies at the zone-boundary point k = (0, 1, 0). Here k is in the reciprocal axes of the conventional cell."]}, "run_times": {"relaxation_and_ground_state": ["The learned potential PET-MAD, first guess at the structure, which DFT may not use (16 atoms): 16 s on 4 vCPUs (AMD EPYC).", "r²SCAN single point, 2 runs (16 atoms): 18 s (180 k-points) and 31 s (24 k-points, spin-polarised) on 4 vCPUs.", "r²SCAN relaxation (16 atoms, 24 k-points, 5 steps): 25 s on 4 vCPUs (AMD EPYC).", "r²SCAN single point with band energies, 2 runs (16 atoms, 24 k-points): 19 s (bands at 21 k-points) and 23 s (bands at 82 k-points) on 4 vCPUs.", "Together these used 8.8 vCPU-minutes."]}}